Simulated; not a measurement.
{"formula": "Sc11Mg9Ag4", "space_group": "Cmmm", "property": "electric field gradients and quadrupole couplings", "method": {"name": "r²SCAN", "program": "dft", "known_error": "In our tests on 74 crystals, none a known magnet or with a U, 83 quadrupole couplings lay typically 10% from the measured ones, but small ones can be far off, and in four salts with nearly degenerate d orbitals Fe's Mössbauer splittings were mostly 1.6 to 3 times too large."}, "notes": ["The gradients are for atoms at rest. Vzz is the tensor's principal value of largest size. A coupling is the size of eQVzz/h, for the isotope's tabulated quadrupole moment Q (Stone, IAEA, INDC(NDS)-0833, 2021). A site's number counts its element's sites in the structure's order.", "The gradients are those of the magnetic state, whose order, uneven filling of the orbitals or slight distortion can give a site a gradient or an asymmetry that the structure's symmetry forbids. Where it makes a site's atoms differ, the largest is given. An NQR line leaves out the hyperfine field of that order, which would split it."], "caution": "Some of these results are doubtful; see the notes after them.", "structure": {"cell": {"a": 14.313, "b": 21.677, "c": 3.449}, "sites": [["Sc", "2a", 0, 0, 0], ["Sc", "4g", 0.2938, 0, 0], ["Sc", "4i", 0, 0.1566, 0], ["Sc", "4i", 0, 0.3644, 0], ["Sc", "8p", 0.2409, 0.1727, 0], ["Mg", "2c", 0.5, 0, 0.5], ["Mg", "8q", 0.1078, 0.2588, 0.5], ["Mg", "8q", 0.1398, 0.0741, 0.5], ["Ag", "8q", 0.1494, 0.4008, 0.5]], "relaxed_in": "r²SCAN", "starting_structure": "a calculated one from the Alexandria database"}, "values": {"sites": {"Sc1": {"Vzz_1e21_V_per_m2": -1.0, "asymmetry": 0.7, "Vzz_axis": "along c (towards a neighbouring Sc)", "isotope": "45Sc", "quadrupole_coupling_size_MHz": 5.32, "highest_NQR_line_MHz": 1.08}, "Sc2": {"Vzz_1e21_V_per_m2": 1.96, "asymmetry": 0.41, "Vzz_axis": "along a", "isotope": "45Sc", "quadrupole_coupling_size_MHz": 10.4, "highest_NQR_line_MHz": 2.2}, "Sc3": {"Vzz_1e21_V_per_m2": 0.24, "asymmetry": 1.0, "isotope": "45Sc", "quadrupole_coupling_size_MHz": 1.26, "highest_NQR_line_MHz": 0.242}, "Sc4": {"Vzz_1e21_V_per_m2": 2.39, "asymmetry": 0.04, "Vzz_axis": "along b", "isotope": "45Sc", "quadrupole_coupling_size_MHz": 12.7, "highest_NQR_line_MHz": 2.72}, "Sc5": {"Vzz_1e21_V_per_m2": -1.16, "asymmetry": 0.49, "Vzz_axis": "at 38° to its shortest bond (to Ag)", "isotope": "45Sc", "quadrupole_coupling_size_MHz": 6.17, "highest_NQR_line_MHz": 1.29}, "Mg1": {"Vzz_1e21_V_per_m2": 1.81, "asymmetry": 0.03, "isotope": "25Mg", "quadrupole_coupling_size_MHz": 8.73, "highest_NQR_line_MHz": 2.62}, "Mg2": {"Vzz_1e21_V_per_m2": -0.38, "asymmetry": 0.49, "isotope": "25Mg", "quadrupole_coupling_size_MHz": 1.81, "highest_NQR_line_MHz": 0.519}, "Mg3": {"Vzz_1e21_V_per_m2": -0.29, "asymmetry": 0.25, "isotope": "25Mg", "quadrupole_coupling_size_MHz": 1.39, "highest_NQR_line_MHz": 0.412}, "Ag": {"Vzz_1e21_V_per_m2": 7.49, "asymmetry": 0.63}}}, "ground_state": {"method": "r²SCAN", "program": "dft", "energy_above_hull_meV_per_atom": 0, "magnetic_order": "antiferromagnetic", "kind_of_order_is_decided_in_this_method": false}, "notes_on_the_results": {"notes": ["At Sc1, a coarser mesh of k-points changes the gradient by 6%.", "At Sc3, a coarser mesh of k-points changes the gradient by 11%.", "At Mg1, Mg2, Mg3 and Ag, a coarser mesh of k-points may change the gradient by up to a quarter, or by 0.04 × 10²¹ V/m² where it is small.", "Where the asymmetry is near 1, Vzz's sign and axis say little.", "The remaining notes are on the crystal's structure and ground state.", "The magnetic order is undecided, since the lowest states are too close to rank with confidence. DFT often gives a metal weak moments that the real one lacks, so this one's may not be real."]}, "run_times": {"this_property": ["r²SCAN single point with electric field gradients, 2 runs (48 atoms, spin-polarised): 2.3 min (48 k-points) and 8.8 min (96 k-points) on 16 vCPUs."]}}